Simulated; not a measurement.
{"formula": "ScTiCo2", "space_group": "P4/mmm", "property": "plasma frequency and Fermi velocity", "method": {"name": "r²SCAN", "program": "The DFT code and BoltzTraP2 26.3.1", "known_error": "In our tests on 28 metals, its plasma frequencies missed the measured ones by 13% in the median and were mostly too high, most of all in the magnets Fe and FeSn, at 1.7 and 2.6 times the measured."}, "notes": ["BoltzTraP2 interpolated the bands from 315 irreducible k-points. The sums over the Fermi surface are at 300 K, without spin–orbit coupling. The plasma frequency is Drude's, unscreened. All electrons are taken to have one mean free path λ, which isn't calculated. Correlations that make electrons heavier are left out.", "These are the figures of the magnetic order that is given, and can change much with that order.", "The remaining notes are on the crystal's structure and ground state.", "r²SCAN puts the magnetic metals Cr, Fe and Co too low in energy beside many of their compounds, so one that has been made can seem unstable, most of all where that element is among its competing phases.", "r²SCAN can give a metal moments that are too large, or that the real one lacks, and can choose the wrong order."], "values": {"plasma_frequency_eV": 4.8, "rms_fermi_velocity_1e5_m_per_s": 5.61, "resistivity_times_mean_free_path_1e-16_ohm_m2": 12.2, "lowest_plasma_frequency_eV": 4.76, "highest_plasma_frequency_eV": 4.86, "resistivity_times_mean_free_path_along_best_axis_1e-16_ohm_m2": 12.1, "resistivity_times_mean_free_path_along_worst_axis_1e-16_ohm_m2": 12.2, "spin_polarisation_of_current_percent": 70}, "structure": {"cell": {"a": 4.335, "c": 3.052}, "sites": [["Sc", "1a", 0, 0, 0], ["Ti", "1c", 0.5, 0.5, 0], ["Co", "2e", 0, 0.5, 0.5]], "relaxed_in": "r²SCAN", "starting_structure": "a calculated one from the Alexandria database"}, "ground_state": {"method": "r²SCAN", "program": "dft", "energy_above_hull_meV_per_atom": 33, "magnetic_order": "ferrimagnetic"}, "notes_on_the_results": {"notes": ["The plasma frequency is 4.76 eV in the ab plane and 4.86 along c, with a root mean square of 4.80.", "The resistivity times λ is 12.2 × 10⁻¹⁶ Ω m² in the ab plane and 12.1 along c, with a harmonic mean of 12.2.", "The mean plasma frequency is 4.42 eV for the majority spin and 1.85 eV for the minority spin, which add in squares. In these sums the two spins have 0.32 and 0.08 states per eV and atom, with root-mean-square velocities of 5.75 and 4.97 × 10⁵ m/s. With one relaxation time, the current's spin polarisation is 70%, in favour of the majority spin.", "The remaining notes are on the crystal's structure and ground state.", "The crystal lies 33 meV per atom above another structure of this formula, one from OQMD in space group P4/mmm too but with its atoms arranged differently."]}, "run_times": {"this_property": ["r²SCAN single point with band energies, 3 runs (4 atoms, 3,630 k-points, spin-polarised): from 6 s (bands at 135 k-points) to 11 s (bands at 315 k-points) on 16 vCPUs, summing to 25 s.", "BoltzTraP2, band interpolation and Boltzmann transport, 2 runs (4 atoms, 9 bands): 11 s (135 irreducible k-points) and 11 s (315 irreducible k-points) on 4 vCPUs (AMD EPYC).", "Together these used 8.1 vCPU-minutes."]}}